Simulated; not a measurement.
{"formula": "KCd(CO3)F", "space_group": "P-6c2", "property": "effective masses", "method": {"name": "r²SCAN without spin–orbit coupling or phonons, as the bare bands' conductivity masses, averaged over each edge's carriers at 300 K", "program": "The DFT code and BoltzTraP2 26.3.1", "known_error": "We have no test on bands as narrow as its holes', whose masses depend strongly on the functional, and whose real carriers often hop as small polarons, while in our tests the electrons' masses of 12 semiconductors were 8% off HSE06's."}, "notes": ["A carrier's mass is the harmonic mean over directions.", "The distance to the next band is the least at one k-point, among the states within 0.1 eV of the edge.", "Coordinates of k are in the reciprocal axes of the conventional cell.", "The remaining notes are on the crystal's structure and ground state.", "The gap in r²SCAN is typically 20 to 30% too narrow, by our tests."], "caution": "The crystal's structure or ground state is in some doubt; see the notes after the results.", "values": {"electron_mass_mₑ": 0.57, "electron_masses_by_direction_mₑ": {"in the ab plane": 0.54, "along c": 0.62}, "electron_density_of_states_mass_mₑ": 0.56, "effective_density_of_conduction_states_at_300_K_per_cm3": 1.1e+19, "conduction_bottom_at": "Γ", "distance_to_the_next_conduction_band_eV": 1.68, "hole_mass_mₑ": 6.2, "hole_masses_by_direction_mₑ": {"in the ab plane": 7.6, "along c": 4.5}, "hole_density_of_states_mass_mₑ": 24, "effective_density_of_valence_states_at_300_K_per_cm3": 3e+21, "valence_top_at": "near k = (0.29, 0, 0)", "distance_to_the_next_valence_band_eV": 0.0}, "structure": {"cell": {"a": 5.124, "c": 8.9}, "sites": [["K", "2a", 0, 0, 0], ["Cd", "2d", "1/3", "2/3", 0.25], ["C", "2f", "2/3", "1/3", 0.25], ["O", "6k", 0.3858, 0.1308, 0.25], ["F", "2c", "1/3", "2/3", 0]], "relaxed_in": "r²SCAN", "starting_structure": "a measured one from the Crystallography Open Database"}, "ground_state": {"method": "r²SCAN", "program": "dft", "energy_above_hull_meV_per_atom": 0, "magnetic_order": "none"}, "notes_on_the_results": {"notes": ["The valence band comes within 0.02 eV of its top at Γ too.", "The remaining notes are on the crystal's structure and ground state.", "Learned potentials relaxed some other structures of this formula and put them higher, and DFT didn't calculate them, so one may still be lower."]}, "run_times": {"this_property": ["r²SCAN single point with band energies (14 atoms, 75 k-points, bands at 30 k-points): 14 s on 4 vCPUs (AMD EPYC).", "r²SCAN single point with band energies, 4 runs (14 atoms, 75 k-points): from 11 s (bands at 95 k-points) to 18 s (bands at 320 k-points) on 16 vCPUs, summing to 61 s.", "BoltzTraP2, band interpolation and Boltzmann transport (14 atoms, 3 bands, 266 irreducible k-points): 5 s on 4 vCPUs (AMD EPYC).", "Together these used 18 vCPU-minutes."]}}